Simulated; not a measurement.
{"formula": "MnFeGa", "space_group": "P6_3/mmc", "property": "magnetic moments under pressure", "method": {"name": "r²SCAN, from cells of slightly less and more volume with the shape and atoms relaxed, at 0 K", "program": "dft", "known_error": "In our tests of r²SCAN on three strongly magnetic metals, the net moment's fall with pressure was within 12% of the measured one in two of them, but three times too small in YFe₂, and in 29 crystals whose d ln m/d ln V was 1 or more, another meta-GGA found no magnetic order in half, and typically differed by a factor of two in the rest."}, "notes": ["r²SCAN can give V, Cr or Mn moments that are too large, or that the real metal lacks, and may then make it far too soft. In one test, on ten metals in which a third or more of the atoms were of those elements and had at least 1 μB, three bulk moduli were 24 to 43% below the measured ones, and the rest within 18%.", "The remaining notes are on the crystal's structure and ground state.", "r²SCAN puts the magnetic metals Cr, Fe and Co too low in energy beside many of their compounds, so one that has been made can seem unstable, most of all where that element is among its competing phases.", "r²SCAN can give a metal moments that are too large, or that the real one lacks, and can choose the wrong order.", "r²SCAN's large moments on Mn made several metals' volumes over 5% too large in our tests."], "values": {"log_moment_slope_with_log_volume": 0.36, "hydrostatic_bulk_modulus_GPa": 145}, "structure": {"cell": {"a": 4.218, "c": 5.188}, "sites": [["Mn", "2a", 0, 0, 0], ["Fe", "2c", "1/3", "2/3", 0.25], ["Ga", "2d", "1/3", "2/3", 0.75]], "relaxed_in": "r²SCAN", "starting_structure": "a calculated one from the Open Quantum Materials Database"}, "ground_state": {"method": "r²SCAN", "program": "dft", "energy_above_hull_meV_per_atom": 72, "magnetic_order": "ferromagnetic"}, "notes_on_the_results": {"notes": ["With 2% less and more volume (steps of 0.02 in ln V), and the shape and atoms relaxed, in the same magnetic order, the pressure changes by +3.04 and −2.78 GPa, which is a bulk modulus of 145 GPa. Each 1% of volume changes a by 0.31% and c by 0.37%.", "The integral of the spin density's size, which is 2.21 μB per atom, changes by −0.72% when squeezed and by +0.71% when stretched, so d ln m/d ln V is 0.36. The net moment changes by −0.016 and +0.013 μB per formula unit.", "The remaining notes are on the crystal's structure and ground state.", "Another structure of this formula, one from OQMD in space group Pnma, lies 60 meV per atom below the crystal."]}, "run_times": {"this_property": ["r²SCAN relaxation in a fixed cell, 5 runs (6 atoms, 1,440 k-points, spin-polarised, 1 step): 7 to 18 s each on 16 vCPUs, summing to 51 s."]}}